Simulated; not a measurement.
{"formula": "Cu2AuPS4", "space_group": "I-42m", "property": "piezoelectric response", "method": {"name": "r²SCAN, from the Berry phases and stresses of strained cells, the Born charges and the vibrations at Γ, at 0 K", "program": "dft", "known_error": "In our tests of r²SCAN on three crystals like wurtzite, d₃₃ was 2 to 20% from the measured one, and a soft crystal's coefficients, or those whose electrons' and atoms' parts largely cancel, can be much further off."}, "notes": ["The values leave out spin–orbit coupling.", "The remaining notes are on the crystal's structure and ground state.", "r²SCAN puts Cu's and Ag's filled d levels too high, so such a compound's gap is typically 0.6 to 1.1 eV too narrow, and can close."], "caution": "Some of these results are doubtful; see the notes after them.", "values": {"largest_longitudinal_e_C_per_m2": null, "largest_longitudinal_d_pC_per_N": null, "largest_shear_d_pC_per_N": null, "size_of_hydrostatic_d_pC_per_N": null, "largest_longitudinal_g_mV_m_per_N": null, "largest_thickness_coupling_k2_percent": null, "largest_shear_thickness_coupling_k2_percent": null, "largest_clamped_film_e31f_C_per_m2": null, "largest_harvesting_figure_GPa": null, "e_C_per_m2": null, "d_pC_per_N": null}, "structure": {"cell": {"a": 5.42, "c": 9.951}, "sites": [["Cu", "4d", 0, 0.5, 0.25], ["Au", "2a", 0, 0, 0], ["P", "2b", 0, 0, 0.5], ["S", "8i", 0.2173, 0.2173, 0.3737]], "relaxed_in": "r²SCAN", "starting_structure": "a calculated one from the Alexandria database"}, "ground_state": {"method": "r²SCAN", "program": "dft", "energy_above_hull_meV_per_atom": 59, "magnetic_order": "none"}, "notes_on_the_results": {"notes": ["No reliable coefficients were found. The lowest vibration at Γ has a frequency of 7i cm⁻¹, which is within its error of zero, so the calculation can't tell whether the crystal would distort. That vibration's kinetic energy is 49% Au, 34% Cu and 16% S."]}, "run_times": {"this_property": ["r²SCAN DFPT Γ-point phonons, permittivity and Born charges with their ground state (8 atoms, 144 k-points, 288-point k-mesh for the field's response in a reduced basis): 2.1 min on 16 vCPUs (AMD EPYC)."]}}